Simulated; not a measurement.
{"film": "amorphous In–Ga oxide (In:Ga = 1:2)", "defect": "one added H", "series": "Added H atoms in amorphous In–Ga oxide (In:Ga = 1:2), from site to site", "method": "Plane-wave PAW DFT in our DFT code, at the one k-point (¼, ¼, ¼) and at the film's own fixed lattice. r²SCAN found the structures, with the middle of a smooth cutoff at 330 eV in the searches and then at 540 eV. HSE06, DD-PBE0 and HISS are single points at those structures, at 510 eV. DD-PBE0 has 1/ε∞ = 0.284 of exact exchange, by the film's calculated ε∞, and HISS is a double range-separated hybrid. An even number of electrons was relaxed without spin, and then tested for a lower magnetic state in r²SCAN, but in the hybrids only at saddles with a narrow gap. \"HSE06, relaxed\" is no single point, but has each structure converged again in HSE06. At each charge DFT relaxed starting structures about the site, and for a full shell that stayed there a learned potential proposed more. The lowest form at the site was taken, which needn't be the lowest in the cell. Where hops were searched, it then settled, step by step, into any lower minimum that it reaches with its electrons kept, either over less than 0.2 eV or, if that minimum is no hop away, by a way no higher than its lowest hop. Values are for the settled form unless they say otherwise. H was searched throughout one sphere, of radius 3.5 Å about an O, so its forms lie at different places. At +1 it's a hydroxyl. At −1 it was searched as H⁻ on metal, and separately as a hydroxyl beside two electrons that metals trap within 4.2 Å of the H, and a level takes the lower of those in each method unless it says otherwise. That second search mostly began by drawing two metals together as the O between them made way. It had no learned potential, hops or settling, so how fast its form arises is unknown, and charge 0 wasn't started from it. A hop moves an O or H by over 1.5 Å to another site, or changes what an H is bonded to. It keeps any trapped electrons at every minimum and saddle on its way, and in r²SCAN has a barrier back of at least 0.15 eV. Its barrier is r²SCAN's highest saddle over the start, with no zero-point energy or correction for images. Where it has several, those within 0.1 eV of that one were tested too, and some lower ones, as where its prefactor is large. Its rate adds the waiting time over any of them that lengthens the wait by a quarter or more in some method. An untested one may still be the slowest. A rate is along that one way, and counts no time in any minimum but the start. A hop's end may fall further. A single hop may be undone, so these aren't the activation energies of diffusion. Climbing-image nudged elastic bands (NEBs) ran towards the likeliest neighbouring minima. A saddle was sought at each hump, and any that converged was relaxed down both sides, until saddles, or NEBs with no hump, joined the two ends, or a few rounds had run. The lowest hops found are given, with each sort of end in turn. Rates are from harmonic transition-state theory with quantum modes and no thermal expansion, times Skodje and Truhlar's tunnelling factor for a parabolic barrier. A prefactor is one saddle's rate divided by exp(−barrier/kT), so it includes the zero-point energy, which the barrier leaves out. Every method's rate has r²SCAN's prefactor, in which any other mode within 15 cm⁻¹ of zero counts as 15. The modes are the whole cell's, at the lower cutoff. Structures and charges are r²SCAN's. In, Ga and Zn count as bonded to O within 2.65, 2.35 and 2.5 Å, and to H within 2.45, 2.2 and 2.25. A bond to O is broken or made if it passes that by 0.15 Å on both sides. Coordinates are in Å from the O, the vacant site, the H or the middle of two H.", "film's_making": "The film is modelled by 8 cubic, periodic and stoichiometric cells of 180 atoms, with no surface and no hydrogen of their own. A learned potential cooled each from a melt, at 10 K/ps from 1,900 to 700 K, at no pressure. r²SCAN relaxed the cells to zero pressure, though a cube keeps a shear stress of about 1 GPa, and aged them: it put a vacancy (neutral, and +2) or a proton at each O, or a hydride beside each metal atom, relaxed, undid that and relaxed again, and kept any form that was over 0.04 eV lower with no O–O or metal–metal bond. A wider search can still find lower ones. A sputtered or ALD film isn't made so, and its structure may differ.", "known_errors": "At 34 sites r²SCAN's search was repeated with twice the effort and another seed. Of their 50 lowest barriers, 37 stayed within 0.05 eV. The rest moved by a median of 24%, and three several-fold, mostly as the defect began in another form. At the full cutoff and with opposite finite differences, 12 hops' r²SCAN prefactors moved by 0.08 of a decade (root mean square; 20%), but the harmonic approximation itself wasn't tested. Converged again in cells eight times as large, in r²SCAN at the lower cutoff, 61 barriers moved by 0.10 eV (root mean square; 12% of their mean), and most where the defect rearranges the film widely. Nine more had saddles whose filled level lay over r²SCAN's conduction edge or within 0.3 eV of it, and at least four of those ionised. Even with their electrons kept at the defect, the nine fell by 25% on average (17% in HSE06 at those structures), and two by over 75%. At the same structures, 31 r²SCAN barriers differed in VASP by 0.05 eV (root mean square; 6%). Against the RPA at the same structures, 36 barriers of defects with H were on average 12% lower in r²SCAN, and 7 to 8% in HSE06 and DD-PBE0, while HISS's scattered by 12%. For 24 of bare vacancies, the root mean square difference was 5% in HSE06 and DD-PBE0, 10% in r²SCAN and 14% in HISS. ", "lab_check": "We found no measurement of single hops in a film, or of H⁻'s, so only H⁺'s long-range diffusion was tested. For H⁺ in crystalline In₂O₃, HSE06's diffusivity at 450 °C was 6 times the measured one, within our bar of 30 times, but its activation energy was 44% (0.21 eV) too high, which misses our bar of 25%. In amorphous InGaZnO₄, HSE06's diffusivity (a geometric mean of eight cells) was off from four measured ones by a factor of 12 (from the logarithms' root mean square), within the bar of 30, being about 12 times too low at 100 °C and 19 times too high at 400. Its activation energy was 54% (0.44 eV) over the slope through those four, which misses the bar of 25%, and the other methods' were 46 to 68% over. The search was widened after the first comparison, in which HSE06 had a factor of 14 and 61%. The four are from one study, by way of a later paper's figure, of films rich in H whose ratio we took to be 1:1:1, and don't lie on one line: deuterium's slope up to 200 °C is 0.89 eV, and H's from 300 °C is 1.29. In crystalline ZnO, where we set no bar as measured slopes disagree, HSE06's diffusivity at 300 °C was about 85 times two measured ones, which traps may lower. Models of films' anneals and transistors' drift that were built on like calculations have missed their tests against measurements.", "cell": {"atoms": "In24 Ga48 O108", "side_Å": 13.1, "film's_density_g/cm³": 5.82}, "site": "cell 2, site 131, an O that was chosen at random, apart from its cell's others", "charges": [{"charge": "+1", "start": {"hydrogen_is": "a hydroxyl", "hydrogen": [{"nearest_O_Å": 0.98, "next_O_Å": 1.88, "between_those_O_Å": 2.86, "nearest_O's_metals": "In at 2.13 Å (6 O), In at 2.17 Å (6 O)", "Bader_charge_e": 0.59}]}, "search": "18 relaxations at neighbouring places, 51 NEBs and 53 saddles, after pooling with another search in this cell", "hops": [{"hop": "the proton moves to another O", "found_by": "the search from cell 2, site 164, which reached this same start", "saddles_on_the_way": 4, "H_moves_Å": [3.45], "film's_change": {"furthest_move": "In by 1.27 Å", "move_over_0.5_Å": "2 In and 4 O", "bonds_broken": "3 In–O and 1 Ga–O", "bonds_made": "3 In–O"}, "saddle": {"its_unstable_mode_moves_most": "H", "hydrogen": [{"nearest_O_Å": 1.164, "next_O_Å": 1.31, "between_those_O_Å": 2.44, "nearest_O's_metals": "Ga at 1.89 Å (4 O), In at 2.12 Å (5 O), In at 2.61 Å (6 O)", "Bader_charge_e": 0.6}], "atoms_within_3.5_Å_of_the_moving_H_xyz": "H 0.00 0.00 0.00; O 1.15 0.15 0.02; O -1.28 0.24 0.15; In -0.41 1.78 1.33; Ga 1.78 0.43 -1.74; In -1.53 -0.28 -2.08; O 0.16 0.98 -2.43; In 1.74 -0.86 1.78; O 0.38 0.39 2.77; O -1.61 -2.12 -1.11; O 1.33 -2.69 0.57; O -1.21 -2.15 1.86; In -2.71 -1.44 0.53; Ga -0.27 -3.14 -0.44; O -1.62 3.02 -0.12", "imaginary_wavenumber_cm⁻¹": 757}, "end": {"hydrogen_is": "a hydroxyl", "hydrogen": [{"nearest_O_Å": 0.986, "next_O_Å": 1.92, "between_those_O_Å": 2.9, "nearest_O's_metals": "Ga at 1.90 Å (4 O), In at 2.10 Å (5 O)", "Bader_charge_e": 0.6}]}, "end_over_the_start_eV": {"r²SCAN": 0.74, "HSE06": 0.66, "DD-PBE0": 0.61, "HISS": 0.51, "HSE06, relaxed": 0.67}, "barrier_eV": {"r²SCAN": 1.1, "HSE06": 1.11, "DD-PBE0": 1.1, "HISS": 1.11, "HSE06, relaxed": 1.1}, "barrier's_range_across_methods": {"eV": 0.02, "percent_of_their_mean": 2}, "repeats": [{"method": "r²SCAN in VASP 6.6.1, with its usual PAW potentials (In_d, Ga_d, Zn, O and H), at 600 eV and at the same k-point and structures. Where a filled level lies within 0.5 eV of the conduction edge, the lower of a singlet and a triplet is taken. A charged cell's PBEsol start warns of BRMIX, as it begins from neutral atoms.", "barrier_eV": 1.18}], "zero-point_change_eV": -0.07, "other_saddles_that_slow_it": [{"over_r²SCAN's_highest_eV": {"r²SCAN": -0.03, "HSE06": -0.09, "DD-PBE0": -0.12, "HISS": -0.2}, "imaginary_wavenumber_cm⁻¹": 60, "zero-point_change_eV": 0.06, "prefactor_THz": {"100 °C": 0.27, "250 °C": 0.38, "400 °C": 0.44}}], "rates": {"100 °C": {"prefactor_THz": 25.0, "log10_of_the_rate_per_second": {"r²SCAN": -3.0, "HSE06": -2.4, "DD-PBE0": -2.0, "HISS": -1.7, "HSE06, relaxed": -2.4}, "range_in_decades": 1.3, "H's_rate_over_D's": 1.1}, "250 °C": {"prefactor_THz": 13.0, "log10_of_the_rate_per_second": {"r²SCAN": 1.2, "HSE06": 1.7, "DD-PBE0": 2.0, "HISS": 2.3, "HSE06, relaxed": 1.7}, "range_in_decades": 1.0, "H's_rate_over_D's": 1.1}, "400 °C": {"prefactor_THz": 8.6, "log10_of_the_rate_per_second": {"r²SCAN": 3.6, "HSE06": 3.9, "DD-PBE0": 4.2, "HISS": 4.4, "HSE06, relaxed": 3.9}, "range_in_decades": 0.8, "H's_rate_over_D's": 1.1}}, "notes": ["Its rates, and H's over D's (in r²SCAN), count the other saddle given too, while the barrier and the prefactor beside them are those of r²SCAN's highest alone. A height over it is from single points at both saddles, as the search left them, with spin tested only at a narrow gap. Relaxed HSE06 takes HSE06's."]}, {"hop": "the proton moves to another O", "saddles_on_the_way": 6, "H_moves_Å": [3.57], "film's_change": {"furthest_move": "In by 0.63 Å", "move_over_0.5_Å": "1 In and 1 O", "bonds_broken": "1 In–O and 1 Ga–O", "bonds_made": "2 Ga–O"}, "saddle": {"its_unstable_mode_moves_most": "H", "hydrogen": [{"nearest_O_Å": 1.112, "next_O_Å": 1.4, "between_those_O_Å": 2.44, "nearest_O's_metals": "Ga at 1.86 Å (4 O), In at 2.27 Å (6 O)", "Bader_charge_e": 0.6}], "atoms_within_3.5_Å_of_the_moving_H_xyz": "H 0.00 0.00 0.00; O -0.37 0.49 -0.93; O -0.06 -0.26 1.37; Ga -1.68 1.14 0.21; O 2.18 -0.13 -1.44; O 1.15 2.18 0.89; In 1.36 1.94 -1.18; In -0.75 -2.24 1.39; In 0.98 -1.80 -1.90; In 1.68 0.62 2.20; O 0.60 -2.80 -0.09; O -2.35 -1.97 0.02; O -3.00 0.32 1.19; O -0.96 -1.75 -2.59; O -1.76 2.52 1.66", "imaginary_wavenumber_cm⁻¹": 443}, "end": {"hydrogen_is": "a hydroxyl", "hydrogen": [{"nearest_O_Å": 0.968, "next_O_Å": 2.05, "between_those_O_Å": 2.64, "nearest_O's_metals": "Ga at 2.00 Å (6 O), Ga at 2.13 Å (6 O), In at 2.32 Å (6 O)", "Bader_charge_e": 0.57}]}, "end_over_the_start_eV": {"r²SCAN": 0.78, "HSE06": 0.84, "DD-PBE0": 0.85, "HISS": 0.9, "HSE06, relaxed": 0.84}, "barrier_eV": {"r²SCAN": 1.18, "HSE06": 1.17, "DD-PBE0": 1.18, "HISS": 1.18, "HSE06, relaxed": 1.15}, "barrier's_range_across_methods": {"eV": 0.03, "percent_of_their_mean": 2}, "zero-point_change_eV": -0.08, "rates": {"100 °C": {"prefactor_THz": 260.0, "log10_of_the_rate_per_second": {"r²SCAN": -1.6, "HSE06": -1.4, "DD-PBE0": -1.5, "HISS": -1.5, "HSE06, relaxed": -1.2}, "range_in_decades": 0.4, "H's_rate_over_D's": 2.8}, "250 °C": {"prefactor_THz": 130.0, "log10_of_the_rate_per_second": {"r²SCAN": 2.7, "HSE06": 2.8, "DD-PBE0": 2.8, "HISS": 2.7, "HSE06, relaxed": 3.0}, "range_in_decades": 0.3, "H's_rate_over_D's": 2.2}, "400 °C": {"prefactor_THz": 86.0, "log10_of_the_rate_per_second": {"r²SCAN": 5.1, "HSE06": 5.2, "DD-PBE0": 5.1, "HISS": 5.1, "HSE06, relaxed": 5.3}, "range_in_decades": 0.2, "H's_rate_over_D's": 1.8}}}, {"hop": "the proton moves to another O", "saddles_on_the_way": 3, "H_moves_Å": [3.68], "film's_change": {"furthest_move": "O by 0.96 Å", "move_over_0.5_Å": "2 O and 1 In", "bonds_broken": "2 In–O and 1 Ga–O", "bonds_made": "2 In–O and 1 Ga–O"}, "saddle": {"its_unstable_mode_moves_most": "H", "hydrogen": [{"nearest_O_Å": 1.142, "next_O_Å": 1.36, "between_those_O_Å": 2.46, "nearest_O's_metals": "Ga at 1.95 Å (6 O), Ga at 2.20 Å (5 O), In at 2.28 Å (6 O)", "Bader_charge_e": 0.59}], "atoms_within_3.5_Å_of_the_moving_H_xyz": "H 0.00 0.00 0.00; O -0.08 -0.96 0.61; O -0.39 1.02 -0.80; In -1.87 -0.68 -0.77; Ga 0.43 -0.54 2.45; O 1.46 1.26 1.70; O -0.55 -1.25 -2.27; In 0.85 2.57 0.03; Ga 0.85 -2.18 -1.59; In 2.91 0.13 0.63; O 2.45 -1.69 -0.60; O 2.52 1.43 -0.92; In -0.38 0.66 -3.10; O -1.21 0.30 2.95; Ga -0.74 -3.02 1.01; O -3.29 0.04 0.61; O 2.23 -1.30 2.16; O -2.32 -2.59 0.06", "imaginary_wavenumber_cm⁻¹": 718}, "end": {"hydrogen_is": "a hydroxyl", "hydrogen": [{"nearest_O_Å": 0.971, "next_O_Å": 1.96, "between_those_O_Å": 2.86, "nearest_O's_metals": "Ga at 1.99 Å (6 O), Ga at 2.11 Å (5 O), In at 2.23 Å (6 O)", "Bader_charge_e": 0.58}]}, "end_over_the_start_eV": {"r²SCAN": 0.97, "HSE06": 0.96, "DD-PBE0": 0.94, "HISS": 0.94, "HSE06, relaxed": 0.96}, "barrier_eV": {"r²SCAN": 1.27, "HSE06": 1.27, "DD-PBE0": 1.26, "HISS": 1.29, "HSE06, relaxed": 1.27}, "barrier's_range_across_methods": {"eV": 0.02, "percent_of_their_mean": 2}, "zero-point_change_eV": -0.09, "rates": {"100 °C": {"prefactor_THz": 320.0, "log10_of_the_rate_per_second": {"r²SCAN": -2.6, "HSE06": -2.6, "DD-PBE0": -2.6, "HISS": -2.9, "HSE06, relaxed": -2.6}, "range_in_decades": 0.3, "H's_rate_over_D's": 3.8}, "250 °C": {"prefactor_THz": 130.0, "log10_of_the_rate_per_second": {"r²SCAN": 1.9, "HSE06": 1.9, "DD-PBE0": 1.9, "HISS": 1.7, "HSE06, relaxed": 1.9}, "range_in_decades": 0.2, "H's_rate_over_D's": 2.6}, "400 °C": {"prefactor_THz": 79.0, "log10_of_the_rate_per_second": {"r²SCAN": 4.4, "HSE06": 4.4, "DD-PBE0": 4.4, "HISS": 4.3, "HSE06, relaxed": 4.4}, "range_in_decades": 0.2, "H's_rate_over_D's": 2.1}}}, {"hop": "the proton moves to another O", "saddles_on_the_way": 2, "at_the_highest": "H turns on its O", "H_moves_Å": [3.17], "film's_change": {"furthest_move": "O by 0.97 Å", "move_over_0.5_Å": "3 O, 1 In and 2 Ga", "bonds_broken": "1 In–O and 3 Ga–O", "bonds_made": "2 In–O and 1 Ga–O"}, "saddle": {"its_unstable_mode_moves_most": "H", "hydrogen": [{"nearest_O_Å": 0.97, "next_O_Å": 2.1, "between_those_O_Å": 2.93, "nearest_O's_metals": "Ga at 1.91 Å (4 O), In at 2.17 Å (6 O), In at 2.38 Å (6 O)", "Bader_charge_e": 0.57}], "atoms_within_3.5_Å_of_the_moving_H_xyz": "H 0.00 0.00 0.00; O 0.53 -0.71 0.40; O 0.09 1.52 -1.45; Ga -1.12 -0.02 -1.84; O -2.16 0.10 -0.29; Ga 1.12 0.28 1.91; O 1.08 1.99 1.28; In 2.00 -1.27 -1.09; O 0.44 -0.82 -2.50; Ga 0.00 2.68 0.00; O -1.52 -2.10 -1.27; In -0.58 -2.82 0.45; O -0.32 -0.02 3.05; O 2.84 0.68 -1.53; Ga -2.87 1.54 0.57", "imaginary_wavenumber_cm⁻¹": 346}, "end": {"hydrogen_is": "a hydroxyl", "hydrogen": [{"nearest_O_Å": 1.001, "next_O_Å": 1.62, "between_those_O_Å": 2.61, "nearest_O's_metals": "Ga at 1.88 Å (4 O), In at 2.19 Å (6 O), In at 2.36 Å (6 O)", "Bader_charge_e": 0.62}]}, "end_over_the_start_eV": {"r²SCAN": 1.24, "HSE06": 1.15, "DD-PBE0": 1.13, "HISS": 1.1, "HSE06, relaxed": 1.15}, "barrier_eV": {"r²SCAN": 1.4, "HSE06": 1.35, "DD-PBE0": 1.33, "HISS": 1.32, "HSE06, relaxed": 1.35}, "barrier's_range_across_methods": {"eV": 0.08, "percent_of_their_mean": 6}, "zero-point_change_eV": 0.03, "rates": {"100 °C": {"prefactor_THz": 5.0, "log10_of_the_rate_per_second": {"r²SCAN": -6.2, "HSE06": -5.5, "DD-PBE0": -5.2, "HISS": -5.1, "HSE06, relaxed": -5.5}, "range_in_decades": 1.1, "H's_rate_over_D's": 1.3}, "250 °C": {"prefactor_THz": 6.6, "log10_of_the_rate_per_second": {"r²SCAN": -0.7, "HSE06": -0.1, "DD-PBE0": 0.0, "HISS": 0.1, "HSE06, relaxed": -0.2}, "range_in_decades": 0.8, "H's_rate_over_D's": 1.3}, "400 °C": {"prefactor_THz": 7.5, "log10_of_the_rate_per_second": {"r²SCAN": 2.4, "HSE06": 2.8, "DD-PBE0": 2.9, "HISS": 3.0, "HSE06, relaxed": 2.8}, "range_in_decades": 0.6, "H's_rate_over_D's": 1.3}}}]}, {"charge": "−1", "start": {"hydrogen_is": "H on metal", "hydrogen": [{"nearest_O_Å": 2.433, "its_metals": "Ga at 1.81 Å (4 O), In at 1.87 Å (5 O)", "Bader_charge_e": -0.48}]}, "search": "22 relaxations at neighbouring places, 12 NEBs and 21 saddles", "ionising": "It can give electrons to the conduction band, as it becomes a hydroxyl. In r²SCAN the lowest such way found has its top 0.81 eV over the start. That is only an upper bound, and has no rate, since the band lies well over its true edge at this k-point.", "hops": [{"hop": "H moves among the metals", "saddles_on_the_way": 2, "H_moves_Å": [3.82], "film's_change": {"furthest_move": "O by 1.53 Å", "move_over_0.5_Å": "1 O", "bonds_broken": "2 In–O", "bonds_made": "1 In–O"}, "saddle": {"its_unstable_mode_moves_most": "H", "hydrogen": [{"nearest_O_Å": 2.128, "its_metals": "In at 1.69 Å (4 O)", "Bader_charge_e": -0.31}], "atoms_within_3.5_Å_of_the_moving_H_xyz": "H 0.00 0.00 0.00; In -0.50 1.61 -0.05; O 1.61 0.29 1.36; O -0.26 -2.15 0.35; Ga 0.44 -1.25 1.91; O -1.40 0.53 -1.82; In -1.89 -1.47 -1.09; O -1.27 -0.68 2.51; In 2.87 -0.82 0.21; O -2.50 1.68 0.97; Ga -2.77 -0.02 1.69; O -0.55 -2.03 -2.52; O 0.08 2.97 1.51", "imaginary_wavenumber_cm⁻¹": 291}, "end": {"hydrogen_is": "H on metal", "hydrogen": [{"nearest_O_Å": 2.79, "its_metals": "In at 1.74 Å (4 O)", "Bader_charge_e": -0.37}]}, "end_over_the_start_eV": {"r²SCAN": -0.66, "HSE06": -0.8, "DD-PBE0": -0.86, "HISS": -1.09, "HSE06, relaxed": -0.79}, "barrier_eV": {"r²SCAN": 0.63, "HSE06": 0.35, "DD-PBE0": 0.25, "HISS": -0.09, "HSE06, relaxed": 0.36}, "barrier's_range_across_methods": {"eV": 0.71, "percent_of_their_mean": 238}, "zero-point_change_eV": 0.13, "other_saddles_that_slow_it": [{"over_r²SCAN's_highest_eV": {"r²SCAN": -0.35, "HSE06": -0.16, "DD-PBE0": -0.1, "HISS": 0.05}, "imaginary_wavenumber_cm⁻¹": 101, "zero-point_change_eV": 0.06, "prefactor_THz": {"100 °C": 0.57, "250 °C": 0.86, "400 °C": 1.0}}], "rates": {"100 °C": {"prefactor_THz": 0.039, "log10_of_the_rate_per_second": {"r²SCAN": 2.1, "HSE06": 5.9, "DD-PBE0": 7.3, "HSE06, relaxed": 5.8}, "range_in_decades": 5.1, "H's_rate_over_D's": 1.3}, "250 °C": {"prefactor_THz": 0.086, "log10_of_the_rate_per_second": {"r²SCAN": 4.9, "HSE06": 7.6, "DD-PBE0": 8.6, "HSE06, relaxed": 7.5}, "range_in_decades": 3.7, "H's_rate_over_D's": 1.3}, "400 °C": {"prefactor_THz": 0.12, "log10_of_the_rate_per_second": {"r²SCAN": 6.4, "HSE06": 8.5, "DD-PBE0": 9.3, "HSE06, relaxed": 8.4}, "range_in_decades": 2.8, "H's_rate_over_D's": 1.3}}, "notes": ["No rate is given where the highest saddle counted, with its zero-point energy, is under 2kT, or where it would pass kT/h, as the theory then fails.", "Its rates, and H's over D's (in r²SCAN), count the other saddle given too, while the barrier and the prefactor beside them are those of r²SCAN's highest alone. A height over it is from single points at both saddles, as the search left them, with spin tested only at a narrow gap. Relaxed HSE06 takes HSE06's."]}, {"hop": "H moves among the metals", "saddles_on_the_way": 1, "H_moves_Å": [2.49], "film's_change": {"furthest_move": "O by 1.22 Å", "move_over_0.5_Å": "2 O, 1 In and 1 Ga", "bonds_broken": "2 In–O", "bonds_made": "1 Ga–O"}, "saddle": {"its_unstable_mode_moves_most": "H", "hydrogen": [{"nearest_O_Å": 2.29, "its_metals": "In at 1.76 Å (4 O)", "Bader_charge_e": -0.33}], "atoms_within_3.5_Å_of_the_moving_H_xyz": "H 0.00 0.00 0.00; In 1.37 -0.79 -0.78; O 1.38 0.63 1.71; O 0.47 0.86 -2.23; O -2.07 -0.48 1.21; In -0.13 2.50 -0.95; O -0.05 -1.76 -2.07; Ga -2.80 0.31 -0.23; O -2.11 1.92 -0.76; Ga 0.01 1.15 2.73; Ga -1.18 -0.18 -2.74; O 2.25 -1.91 0.90; O -2.67 -0.75 -1.73; Ga -1.93 -2.29 1.35; O -1.16 2.48 1.91; Ga 2.42 2.03 1.18", "imaginary_wavenumber_cm⁻¹": 142}, "end": {"hydrogen_is": "H on metal", "hydrogen": [{"nearest_O_Å": 2.208, "its_metals": "In at 1.92 Å (5 O), In at 1.95 Å (5 O)", "Bader_charge_e": -0.42}]}, "end_over_the_start_eV": {"r²SCAN": 0.5, "HSE06": 0.41, "DD-PBE0": 0.4, "HISS": 0.38, "HSE06, relaxed": 0.39}, "barrier_eV": {"r²SCAN": 0.7, "HSE06": 0.58, "DD-PBE0": 0.56, "HISS": 0.5, "HSE06, relaxed": 0.58}, "barrier's_range_across_methods": {"eV": 0.2, "percent_of_their_mean": 34}, "zero-point_change_eV": 0.0, "rates": {"100 °C": {"prefactor_THz": 2.6, "log10_of_the_rate_per_second": {"r²SCAN": 3.0, "HSE06": 4.6, "DD-PBE0": 4.9, "HISS": 5.7, "HSE06, relaxed": 4.6}, "range_in_decades": 2.7, "H's_rate_over_D's": 1.3}, "250 °C": {"prefactor_THz": 2.7, "log10_of_the_rate_per_second": {"r²SCAN": 5.7, "HSE06": 6.8, "DD-PBE0": 7.0, "HISS": 7.6, "HSE06, relaxed": 6.8}, "range_in_decades": 1.9, "H's_rate_over_D's": 1.2}, "400 °C": {"prefactor_THz": 2.8, "log10_of_the_rate_per_second": {"r²SCAN": 7.2, "HSE06": 8.1, "DD-PBE0": 8.3, "HISS": 8.7, "HSE06, relaxed": 8.1}, "range_in_decades": 1.5, "H's_rate_over_D's": 1.2}}}, {"hop": "from H on metal to a hydroxyl", "saddles_on_the_way": 1, "H_moves_Å": [2.03], "film's_change": {"furthest_move": "In by 1.23 Å", "move_over_0.5_Å": "1 In", "bonds_broken": "2 In–O", "bonds_made": "1 In–O"}, "saddle": {"its_unstable_mode_moves_most": "H", "hydrogen": [{"nearest_O_Å": 1.762, "its_metals": "In at 1.70 Å (4 O)", "Bader_charge_e": -0.17}], "atoms_within_3.5_Å_of_the_moving_H_xyz": "H 0.00 0.00 0.00; In 1.32 1.00 0.38; O -1.00 -0.34 -1.41; O -0.26 2.33 -1.29; O 1.85 -0.49 1.95; In -1.52 -2.21 -0.63; O 0.07 -2.80 0.82; Ga -1.86 1.27 -1.91; O 2.86 -0.34 -0.77; O 0.39 2.23 2.04; O -2.49 1.02 1.94; Ga 0.70 -2.11 2.50; In -0.15 -1.01 -3.19; Ga -2.46 -0.79 2.20", "imaginary_wavenumber_cm⁻¹": 340}, "end": {"hydrogen_is": "a hydroxyl", "hydrogen": [{"nearest_O_Å": 0.97, "next_O_Å": 2.35, "between_those_O_Å": 2.67, "nearest_O's_metals": "Ga at 2.13 Å (5 O), In at 2.17 Å (6 O), In at 2.28 Å (5 O)", "Bader_charge_e": 0.51}], "trapped_electrons": {"of_the_highest_filled_level": "In with 4 O has 20% (and gains 0.65 e)"}}, "end_over_the_start_eV": {"r²SCAN": -0.4, "HSE06": -0.44, "DD-PBE0": -0.35, "HISS": -0.23, "HSE06, relaxed": -0.6}, "barrier_eV": {"r²SCAN": 0.84, "HSE06": 0.67, "DD-PBE0": 0.64, "HISS": 0.51, "HSE06, relaxed": 0.67}, "barrier's_range_across_methods": {"eV": 0.33, "percent_of_their_mean": 49}, "zero-point_change_eV": 0.03, "rates": {"100 °C": {"prefactor_THz": 1.8, "log10_of_the_rate_per_second": {"HSE06": 3.2, "DD-PBE0": 3.6, "HISS": 5.4, "HSE06, relaxed": 3.2}, "range_in_decades": 2.2, "H's_rate_over_D's": 1.5}, "250 °C": {"prefactor_THz": 2.2, "log10_of_the_rate_per_second": {"HSE06": 5.9, "DD-PBE0": 6.1, "HISS": 7.5, "HSE06, relaxed": 5.9}, "range_in_decades": 1.6, "H's_rate_over_D's": 1.4}, "400 °C": {"prefactor_THz": 2.4, "log10_of_the_rate_per_second": {"HSE06": 7.3, "DD-PBE0": 7.6, "HISS": 8.6, "HSE06, relaxed": 7.4}, "range_in_decades": 1.2, "H's_rate_over_D's": 1.3}}, "notes": ["At the saddle, in r²SCAN, the highest filled level lies over the conduction edge or within 0.3 eV of it, so in a larger cell the band may take its electrons.", "At the end, in r²SCAN, HSE06 and HISS, the highest filled level lies over the conduction edge or within 0.3 eV of it, so in a larger cell the band may take its electrons."]}]}], "note_on_the_runs": "A run of rough relaxations has up to four, with the time of all and the steps of the longest.", "run_times": ["rough r²SCAN relaxations of a search, in our DFT code, 19 runs (181 atoms): 136 to 1,368 s each on 4 vCPUs (AMD EPYC, Intel Xeon).", "rough r²SCAN bands, with their saddles and descents, in our DFT code, 78 runs (181 atoms): 158 to 3,304 s each on 8 vCPUs (AMD EPYC, AMD EPYC 9755, Intel Xeon).", "rough r²SCAN bands, with their saddles and descents, in our DFT code, 34 runs (181 atoms): 203 to 4,317 s each on 4 vCPUs (AMD EPYC, Intel Xeon).", "a rough r²SCAN saddle and its descents, in our DFT code, 2 runs (181 atoms): 410 to 412 s each on 4 vCPUs (Intel Xeon).", "r²SCAN saddle search and single point, in our DFT code, 10 runs (181 atoms): 265 to 912 s each on 8 vCPUs (AMD EPYC, AMD EPYC 9755, Intel Xeon).", "single points in HSE06, DD-PBE0, HISS, with the search for lower states, in our DFT code, 18 runs (181 atoms): 39 to 116 s each on one H100.", "HSE06 saddle search and single point, in our DFT code, 9 runs (181 atoms): 31 to 49 s each on one H100.", "r²SCAN relaxation and single point, in our DFT code, 9 runs (181 atoms): 169 to 396 s each on 8 vCPUs (AMD EPYC, AMD EPYC 9755, Intel Xeon).", "HSE06 relaxation and single point, in our DFT code, 9 runs (181 atoms): 23 to 45 s each on one H100.", "the whole cell's rough r²SCAN force constants, by finite differences, in our DFT code, 14 runs (181 atoms): 192 to 240 s each on one H100.", "single points in r²SCAN, HSE06, DD-PBE0, HISS, with the search for lower states, in our DFT code, 4 runs (181 atoms): 42 to 54 s each on one H100."]}